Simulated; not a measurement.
{"formula": "CdSnP2", "space_group": "I-42d", "property": "point defect", "of": {"defect": "Sm on Cd's site"}, "method": {"name": "HSE06 supercell at one k-point, with the atoms held where r²SCAN+rVV10 left them after a search in PBEsol, and corrected for its size, with the 4f electrons of Sm held in the core, as many as Sm³⁺ has", "program": "VASP 6.6.1, with our DFT code for the band gap and the permittivities, and pydefect 0.10.1 for the correction", "known_error": "This sort of defect wasn't checked systematically, but donors' levels deeper than 0.1 eV were 0.3 eV from measured ones on average, and anion vacancies' 0.5 eV; any level at which the 4f shell of Sm gains or loses an electron is missing, and so is any charge that needs one."}, "notes": ["Charges from +1 to −1 were calculated, in a supercell of 48 atoms whose images lie 11.0 Å apart. There, at one mean-value k-point, away from Γ, VASP relaxed nine defect structures with PBEsol, and then, with r²SCAN+rVV10, the best at each charge that the defect held. A relaxation stops, often at its first step in the second functional, once it is predicted to gain under 4 meV more in the first or 8 meV in the second, and that gain is counted. One that runs out of steps may have up to 50 meV left. The size correction (after Kumagai and Oba) uses a static permittivity of 13.2 to 13.4 by axis.", "The 4f electrons of Sm are held in the core, so any band edge, level or trapping that they would bring is left out.", "A DX centre isn't ruled out, since the search has missed that deep state of charge −1 in other such donors. Only the nearest neighbours are listed, so longer bonds may be left out.", "A shallow level's depth isn't the hybrid's own, since the model takes its mass and permittivity from the study in r²SCAN."], "caution": "The crystal's structure or ground state is in some doubt; see the notes after the results.", "structure": {"cell": {"a": 5.91, "c": 11.553}, "sites": [["Cd", "4a", 0, 0, 0], ["Sn", "4b", 0, 0, 0.5], ["P", "8d", 0.2571, 0.25, 0.125]], "relaxed_in": "r²SCAN+rVV10", "starting_structure": "a calculated one from the Materials Project"}, "values": {"host_band_gap_eV": 1.2, "stable_charges": [1, 0], "further_charges_may_be_stable": true, "transition_levels": [{"charges": "+1/0", "above_valence_band_eV": 1.2, "below_conduction_band_eV": 0.0, "kind": "shallow donor"}]}, "ground_state": {"method": "r²SCAN+rVV10", "program": "our DFT code", "energy_above_hull_meV_per_atom": 0, "magnetic_order": "none"}, "notes_on_the_results": {"notes": ["VASP then ran HSE06 on two of the defect's structures and on the perfect cell, with the atoms held. Those are the states that were stable in r²SCAN or might become so, and the hybrid hasn't tested any other charge. The valence-band top is the perfect cell's highest level, moved by r²SCAN's step from its k-point to the true top, and the gap of 1.2 eV is HSE06's by our DFT code. These values leave out spin–orbit coupling, which hardly changes the ground state's gap.", "As the Fermi level rises through the gap, the defect's charge goes from +1 to 0. (+1/0) is shallow: no deeper state of its electron was found, and a hydrogen-like model with a calculated band mass of 0.097 free-electron masses binds it by under 0.01 eV. No negative state was found to be stable in the gap.", "Counting from the valence-band top, the study from r²SCAN+rVV10's energies, in the same gap, has (+1/0) shallow, under 0.01 eV from the conduction-band bottom by a hydrogen-like model.", "At a charge of +1, it has 4 P at 2.74 Å, where Cd had 4 P at 2.56 Å.", "The remaining notes are on the crystal's structure and ground state.", "At its size, the gap in r²SCAN+rVV10 is typically 20 to 40% too narrow, by our tests, and can be under half the real one."]}, "run_times": {"this_property": ["Our DFT code, r²SCAN single point, 2 runs (8 atoms): 8 s (75 k-points) and 13 s (200 k-points) on 4 vCPUs (AMD EPYC).", "Our DFT code, r²SCAN single point with band energies, 3 runs (8 atoms): from 8 s (5×5×5 k-mesh, bands at 4 k-points) to 20 s (147 k-points, bands at 70 k-points) on 4 vCPUs (AMD EPYC), summing to 37 s.", "Our DFT code, HSE06 single point (8 atoms, 75 k-points): 27 s on 16 vCPUs (AMD EPYC).", "Our DFT code, r²SCAN DFPT Γ-point phonons, permittivity and Born charges with their ground state (8 atoms, 147 k-points, 147-point k-mesh for the density and further k-points of its own for the field's response): 46 s on 16 vCPUs (AMD EPYC).", "pydefect, finite-size charge corrections, 13 runs: 2 to 3 s each on 4 vCPUs, summing to 30 s.", "Its runs, timed or not, include those on the perfect crystal, and the semilocal search for the defect's structures."]}}